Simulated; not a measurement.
{"formula": "Ba3CuIn2", "space_group": "C2/c", "property": "relaxed structure and formation energy", "method": {"name": "r²SCAN", "program": "dft", "known_error": "On alloys and other crystals with few anions or none in our tests, it missed measured formation enthalpies by 0.05 eV per atom and volumes by 1.5% on average. Its competing phases and elements may have used any of our builds. Put on one zero, their energies agreed within 0.13 meV per atom in nine of ten, but about one magnetic run in fifty ended in another state."}, "notes": ["A learned potential took the relaxation's first steps, and DFT finished it. No distortion of lower symmetry was looked for, except any that an order of spins or orbitals brings, so the crystal may be unstable against one.", "The hull is built from a list of measured and predicted phases of these elements, in the same method. Most of those were relaxed by a learned potential and then loosely by DFT, which in a few left the potential's cell as it was.", "In our tests the cohesive energies of 22 transition metals missed by 0.4 eV per atom on average, and a compound carries its elements' errors in proportion.", "The states at the Fermi level are averaged over about 0.1 eV.", "A label such as Ba1 counts that element's sites, in the structure's order.", "The formation energy is relative to bcc Ba, fcc Cu and tetragonal In.", "Our list of phases has no other structure of this formula, so none was compared."], "values": {"formation_energy_eV_per_atom": -0.342, "energy_above_hull_meV_per_atom": 70, "cohesive_energy_eV_per_atom": 2.81, "band_gap_eV": 0.0, "states_at_fermi_level_per_eV_per_atom": 0.75, "unenhanced_sommerfeld_coefficient_mJ_per_K2_per_mol_of_atoms": 1.77, "density_g_per_cm3": 5.09, "volume_Å3_per_atom": 38.36, "magnetic_order": "none", "dimensions_of_bonding": 3, "is_polar": false, "nearest_neighbours_Å": {"Cu–In": 2.64, "Ba–Cu": 3.37}, "neighbours": {"Ba1": "3 Cu (1 at 3.43 and 2 at 3.88 Å), 4 In (2 at 3.60 and 2 at 3.87 Å) and 6 Ba (2 at 4.24, 2 at 4.27 and 2 at 4.38 Å)", "Ba2": "2 Cu at 3.37 and 3.86 Å, 5 In at 3.54 to 3.97 Å and 6 Ba at 4.12 to 4.45 Å", "Cu": "2 In at 2.64 Å (130° apart) and 7 Ba (3 at 3.37 to 3.43 and 4 at 3.86 to 3.88 Å)", "In": "1 Cu at 2.64 Å, 1 In at 2.89 Å (Cu–In–In 132°) and 7 Ba at 3.54 to 3.97 Å"}, "lowest_mixture_of_other_formulas": [{"formula": "BaIn", "space_group": "Cmcm", "share_of_atoms": 0.468, "formation_energy_eV_per_atom": -0.579, "structure_is_from": "the Materials Project"}, {"formula": "Ba28In11", "space_group": "Imm2", "share_of_atoms": 0.353, "formation_energy_eV_per_atom": -0.395, "structure_is_by_analogy": true}, {"formula": "BaCu13", "space_group": "Fm-3c", "share_of_atoms": 0.179, "formation_energy_eV_per_atom": -0.011, "structure_is_from": "the Materials Project"}], "energy_above_that_mixture_meV_per_atom": 70}, "structure": {"cell": {"a": 11.201, "b": 11.572, "c": 7.345, "beta": 104.76}, "sites": [["Ba", "4e", 0, 0.0938, 0.25], ["Ba", "8f", 0.1594, 0.3915, 0.07], ["Cu", "4e", 0, 0.797, 0.25], ["In", "8f", 0.1622, 0.2996, 0.5912]], "relaxed_in": "r²SCAN", "before_relaxation": {"source": "a calculated one from the Alexandria database", "space_group": "C2/c", "cell": {"a": 11.227, "b": 11.823, "c": 7.329, "beta": 105.41}, "sites": [["Ba", "4e", 0, 0.0961, 0.25], ["Ba", "8f", 0.1612, 0.3912, 0.0713], ["Cu", "4e", 0, 0.7988, 0.25], ["In", "8f", 0.1621, 0.3036, 0.5894]]}}, "notes_on_the_results": {"notes": ["No lower state came from starting with parallel or opposed spins."]}, "run_times": {"relaxation_and_ground_state": ["The learned potential PET-MAD, first guess at the structure, which DFT may not use (12 atoms): 10 s on 4 vCPUs (Intel Xeon).", "r²SCAN single point, 3 runs (12 atoms): from 16 s (75 k-points, light settings) to 62 s (24 k-points, spin-polarised) on 4 vCPUs (AMD EPYC), summing to 97 s.", "r²SCAN single point, 8 runs (spin-polarised, light settings): from 12 s (12 atoms, 75 k-points) to 43 s (24 atoms, 40 k-points) on 16 vCPUs (AMD EPYC), summing to 3.1 min.", "r²SCAN relaxation, 2 runs (12 atoms): 18 s (216 k-points, 2 steps) and 24 s (96 k-points, 7 steps) on 16 vCPUs (AMD EPYC).", "r²SCAN single point with band energies (12 atoms, 120 k-points, bands at 152 k-points): 29 s on 16 vCPUs (AMD EPYC).", "Together these used 76 vCPU-minutes."]}}